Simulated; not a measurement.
{"formula": "YbAg", "space_group": "Pnma", "property": "plasma frequency and Fermi velocity", "method": {"name": "r²SCAN", "program": "The DFT code and BoltzTraP2 26.3.1", "known_error": "In our tests on 28 metals, its plasma frequencies missed the measured ones by 13% in the median and were mostly too high, most of all in the magnets Fe and FeSn, at 1.7 and 2.6 times the measured."}, "notes": ["BoltzTraP2 interpolated the bands from 450 irreducible k-points. The sums over the Fermi surface are at 300 K, without spin–orbit coupling. The plasma frequency is Drude's, unscreened. All electrons are taken to have one mean free path λ, which isn't calculated. Correlations that make electrons heavier are left out.", "The remaining notes are on the crystal's structure and ground state.", "r²SCAN binds trivalent Yb too weakly, by about 0.6 eV for each Yb atom beyond its usual error, and divalent YbCl₂ by 0.4, in our tests against measurement. It also puts Yb's filled 4f levels too high, which narrows the gap of a compound of divalent Yb or closes it."], "caution": "The crystal's structure or ground state is in some doubt; see the notes after the results.", "values": {"plasma_frequency_eV": 3.56, "rms_fermi_velocity_1e5_m_per_s": 4.01, "resistivity_times_mean_free_path_1e-16_ohm_m2": 16.4, "lowest_plasma_frequency_eV": 3.11, "highest_plasma_frequency_eV": 4.03, "resistivity_times_mean_free_path_along_best_axis_1e-16_ohm_m2": 12.6, "resistivity_times_mean_free_path_along_worst_axis_1e-16_ohm_m2": 22.0}, "structure": {"cell": {"a": 7.412, "b": 4.622, "c": 5.884}, "sites": [["Yb", "4c", 0.1796, 0.25, 0.137], ["Ag", "4c", 0.038, 0.25, 0.6379]], "relaxed_in": "r²SCAN", "starting_structure": "a calculated one from the Materials Project"}, "ground_state": {"method": "r²SCAN", "program": "dft", "energy_above_hull_meV_per_atom": 0, "magnetic_order": "none"}, "notes_on_the_results": {"notes": ["The plasma frequency is 4.03 eV along b, 3.48 along a and 3.11 along c, with a root mean square of 3.56. On their own k-mesh, these sums have 0.76 states per eV and atom at the Fermi level.", "The resistivity times λ is 12.6 × 10⁻¹⁶ Ω m² along b, 17.0 along a and 22.0 along c, with a harmonic mean of 16.4.", "The remaining notes are on the crystal's structure and ground state.", "Spin–orbit coupling takes the ground state's density of states at the Fermi level from 0.79 to 2.45 per eV per atom. So large a change may come from a sharp peak, and is then unreliable."]}, "run_times": {"this_property": ["r²SCAN single point with band energies (8 atoms, 240 k-points, bands at 81 k-points): 26 s on 4 vCPUs (AMD EPYC).", "r²SCAN single point with band energies, 4 runs (8 atoms, 240 k-points): from 13 s (bands at 180 k-points) to 19 s (bands at 450 k-points) on 16 vCPUs (AMD EPYC), summing to 67 s.", "BoltzTraP2, band interpolation and Boltzmann transport, 3 runs (8 atoms, 34 bands): from 14 s (81 irreducible k-points) to 19 s (450 irreducible k-points) on 4 vCPUs (AMD EPYC), summing to 49 s.", "Together these used 23 vCPU-minutes."]}}